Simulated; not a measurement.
{"formula": "LaMg2Cu2Ge2", "space_group": "R-3m", "property": "relaxed structure and formation energy", "method": {"name": "r²SCAN", "program": "dft", "known_error": "On alloys and other crystals with few anions or none in our tests, it missed measured formation enthalpies by 0.05 eV per atom and volumes by 1.5% on average. Its competing phases and elements may have used any of our builds. Put on one zero, their energies agreed within 0.13 meV per atom in nine of ten, but about one magnetic run in fifty ended in another state."}, "notes": ["A learned potential took the relaxation's first steps, and DFT finished it. No distortion of lower symmetry was looked for, except any that an order of spins or orbitals brings, so the crystal may be unstable against one.", "The hull is built from a list of measured and predicted phases of these elements, in the same method. Most of those were relaxed by a learned potential and then loosely by DFT, which in a few left the potential's cell as it was.", "In our tests the cohesive energies of 22 transition metals missed by 0.4 eV per atom on average, and a compound carries its elements' errors in proportion.", "The states at the Fermi level are averaged over about 0.1 eV.", "The formation energy is relative to double hcp La, hcp Mg, fcc Cu and diamond Ge.", "Our list of phases has no other structure of this formula, so none was compared."], "structure": {"cell": {"a": 4.275, "c": 25.09}, "sites": [["La", "3a", 0, 0, 0], ["Mg", "6c", 0, 0, 0.1359], ["Cu", "6c", 0, 0, 0.4245], ["Ge", "6c", 0, 0, 0.2522]], "relaxed_in": "r²SCAN", "before_relaxation": {"source": "a calculated one from the Alexandria database", "space_group": "R-3m", "cell": {"a": 4.314, "c": 25.11}, "sites": [["La", "3a", 0, 0, 0], ["Mg", "6c", 0, 0, 0.1355], ["Cu", "6c", 0, 0, 0.4218], ["Ge", "6c", 0, 0, 0.2532]]}}, "values": {"formation_energy_eV_per_atom": -0.462, "energy_above_hull_meV_per_atom": 30, "cohesive_energy_eV_per_atom": 3.73, "band_gap_eV": 0.0, "states_at_fermi_level_per_eV_per_atom": 0.23, "unenhanced_sommerfeld_coefficient_mJ_per_K2_per_mol_of_atoms": 0.55, "density_g_per_cm3": 5.77, "volume_Å3_per_atom": 18.91, "magnetic_order": "none", "dimensions_of_bonding": 3, "is_polar": false, "nearest_neighbours_Å": {"Cu–Ge": 2.48, "Mg–Cu": 2.71, "La–Ge": 3.2}, "neighbours": {"La": "6 Ge at 3.20 Å, 6 Cu at 3.37 Å and 2 Mg at 3.41 Å", "Mg": "3 Cu at 2.71 Å, 4 Ge (3 at 2.82 and 1 at 2.92 Å), 3 Mg at 2.91 Å and 1 La at 3.41 Å", "Cu": "3 Ge at 2.48 Å, 3 Mg at 2.71 Å and 3 La at 3.37 Å", "Ge": "3 Cu at 2.48 Å, 4 Mg (3 at 2.82 and 1 at 2.92 Å) and 3 La at 3.20 Å"}, "shortest_distances_of_other_pairs_Å": {"Cu–Cu": 3.79}, "lowest_mixture_of_other_formulas": [{"formula": "La4Mg5Ge6", "space_group": "Cmc2_1", "share_of_atoms": 0.33, "formation_energy_eV_per_atom": -0.749}, {"formula": "LaCu2Ge2", "space_group": "I4/mmm", "share_of_atoms": 0.275, "formation_energy_eV_per_atom": -0.601, "structure_is_from": "the Materials Project"}, {"formula": "MgCu2", "space_group": "Fd-3m", "share_of_atoms": 0.264, "formation_energy_eV_per_atom": -0.126, "structure_is_from": "the Materials Project"}, {"formula": "Mg2Ge", "space_group": "Fm-3m", "share_of_atoms": 0.132, "formation_energy_eV_per_atom": -0.351, "structure_is_from": "the Materials Project"}], "energy_above_that_mixture_meV_per_atom": 30}, "notes_on_the_results": {"notes": ["No lower state came from starting with parallel or opposed spins."]}, "run_times": {"relaxation_and_ground_state": ["The learned potential PET-MAD, first guess at the structure, which DFT may not use (7 atoms): 10 s on 4 vCPUs (AMD EPYC).", "r²SCAN single point, 7 runs: from 8 s (7 atoms, 81 k-points, spin-polarised) to 16 s (14 atoms, 128 k-points, spin-polarised, light settings) on 4 vCPUs (AMD EPYC), summing to 79 s.", "r²SCAN single point, 2 runs (14 atoms, 128 k-points, spin-polarised, light settings): 11 to 12 s each on 16 vCPUs (AMD EPYC).", "r²SCAN relaxation (7 atoms, 338 k-points, 6 steps): 18 s on 4 vCPUs (AMD EPYC).", "r²SCAN single point with band energies (7 atoms, 392 k-points, bands at 180 k-points): 18 s on 4 vCPUs (AMD EPYC).", "Together these used 14 vCPU-minutes."]}}